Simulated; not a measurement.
{"formula": "Sr2Ru0.267Rh0.733O4", "space_group": "I4/mmm", "property": "random alloy", "of": {"alloy": "Sr2Ru1-xRhxO4", "x": 0.733}, "method": {"name": "r²SCAN on a special quasirandom cell of 105 atoms, at 0 K and without the entropy of mixing", "program": "The DFT code, and icet 4.0 for the arrangement", "known_error": "We have no test on such alloys, and in our tests on eight alloys of two metals, the mixing energy missed the measured or fitted one by 17 meV per atom on average, and by 48 in Cu–Au."}, "notes": ["In our tests two codes' mixing energies differed by up to 1.3 meV per atom, which here would be 0.05 eV in the interaction parameter.", "In our tests on metals, r²SCAN made strong magnets' moments 14% too large on average, and gave moments to many that have no magnetic order, which can also shift a mixing energy.", "Without a U, r²SCAN's gap in a compound with moments on an open d shell can be several times too narrow, or missing.", "The cell holds only 4 Ru atoms, so it is a rough stand-in for a random alloy.", "The distances are means over each shared site's 6 nearest atoms.", "The formation energy is relative to fcc Sr (ferromagnetic in r²SCAN, unlike the real metal; the moments lower that metal by about 8 meV per Sr atom), fcc Rh, hcp Ru and O₂ molecules."], "caution": "Some of these results are doubtful; see the notes after them.", "values": {"mixing_energy_meV_per_atom": -21.5, "interaction_parameter_eV_per_shared_site": -0.77, "formation_energy_eV_per_atom": -2.266, "net_spin_moment_μB_per_atom": 0.18, "mean_sizes_of_spin_moments_in_atomic_spheres_μB": {"Rh": 0.4, "Ru": 1.39, "O": 0.09}, "density_g_per_cm3": 5.9, "volume_Å3_per_atom": 13.74, "volume_above_vegards_law_percent": 0.5, "mean_nearest_neighbour_distances_Å": {"Ru–O": 1.95, "Rh–O": 2.0}}, "structure": {"cell": {"a": 3.879, "c": 12.791}, "sites": [["Sr", "4e", 0, 0, 0.3529], [{"Ru": 0.267, "Rh": 0.733}, "2a", 0, 0, 0], ["O", "4c", 0, 0.5, 0], ["O", "4e", 0, 0, 0.1602]], "relaxed_in": "r²SCAN", "starting_structure": "one between the relaxed Sr2RuO4 and Sr2RhO4, both begun in the structure of Sr2RuO4, which is a measured one from the Crystallography Open Database"}, "ground_state": {"method": "r²SCAN", "program": "dft", "energy_above_hull_meV_per_atom": 4}, "notes_on_the_results": {"notes": ["Those differ slightly, which adds to the error of any difference between the runs, and can by itself fail a check.", "By a learned potential, Sr2RuO4 would distort in this structure and gain 2 meV per atom. Its energy and volume leave that out, while the alloy's cell was free to distort, so the mixing energy may be too low, and the departure from Vegard's law may be the distortion's.", "By a learned potential, Sr2RhO4 would distort in this structure and gain 15 meV per atom. Its energy and volume leave that out, while the alloy's cell was free to distort, so the mixing energy may be too low, and the departure from Vegard's law may be the distortion's.", "Among measured and predicted phases the hull is of Sr8Rh3RuO16 (I-4) and Sr6RhRu2O12 (C2/m), and lies 26 meV per atom below the end members in this structure, from which the mixing energy is taken.", "The mixing energy takes the end members on the cell's own k-points, and would be −21.3 meV per atom with them on their usual meshes. In our tests on small cells of metals, the k-points left errors of up to 4 meV per atom in the mixing energy.", "The cell's spins were started in the ferromagnetic order that was found for Sr2RhO4, but any on Ru as they lie in Sr2RuO4. No other start was tried, so a lower state may exist, and a real alloy's spins may be disordered. The mixing energy is taken from each end member's own lowest state, which for Sr2RuO4 is ferromagnetic.", "Sr2RhO4 has no spin on some or all of the sites of O, whose spins were started all parallel, which needn't be their own order.", "Spin–orbit coupling is left out, though it is strong on Rh and Ru, and can change or remove the moments, and with them the order and any gap.", "The structure is the supercell's average, in Sr2RuO4's symmetry, and the atoms lie up to 0.40 Å from its sites. A learned potential took the relaxation's first steps, and DFT finished it."]}, "run_times": {"this_property": ["r²SCAN single point, 7 runs: from 3 s (7 atoms, 288 k-points, light settings) to 15 s (14 atoms, 144 k-points, spin-polarised, light settings) on 4 vCPUs (AMD EPYC), summing to 57 s.", "r²SCAN single point, 5 runs (spin-polarised): from 10 s (14 atoms, 144 k-points, light settings) to 59 s (28 atoms, 400 k-points) on 16 vCPUs (AMD EPYC), summing to 1.8 min.", "r²SCAN relaxation, 3 runs (spin-polarised): from 7 s (7 atoms, 972 k-points, 5 steps) to 34 s (28 atoms, 120 k-points, 5 steps) on 16 vCPUs (AMD EPYC), summing to 49 s.", "r²SCAN single point with band energies, 2 runs (7 atoms, 1,600 k-points, spin-polarised): 11 s (bands at 7 k-points) and 14 s (bands at 210 k-points) on 16 vCPUs (AMD EPYC).", "The learned potential PET-MAD, first guess at the structure, which DFT may not use (7 atoms): 9 s on 4 vCPUs (AMD EPYC).", "r²SCAN single point, 11 runs: from 6 s (7 atoms, 100 k-points, spin-polarised) to 21 s (7 atoms, 972 k-points, spin-polarised) on 4 vCPUs (AMD EPYC), summing to 2.0 min.", "r²SCAN single point, 7 runs (spin-polarised): from 5 s (14 atoms, 144 k-points, light settings) to 14 min (105 atoms, 80 k-points) on 16 vCPUs (AMD EPYC), summing to 15 min.", "r²SCAN relaxation, 4 runs (spin-polarised): from 9 s (7 atoms, 400 k-points, 5 steps) to 6.7 min (105 atoms, 36 k-points, 3 steps) on 16 vCPUs (AMD EPYC), summing to 7.4 min.", "r²SCAN single point (14 atoms, 128 k-points, spin-polarised, light settings): 71 s on 16 vCPUs (AMD EPYC).", "r²SCAN single point with band energies (7 atoms, 972 k-points, bands at 210 k-points, spin-polarised): 13 s on 16 vCPUs (AMD EPYC).", "The learned potential PET-OMat, relaxations of the shaken end members, with the choice of their supercell (105 atoms): 92 s on 4 vCPUs (AMD EPYC).", "icet and the learned potential PET-OMat, search for a special quasirandom structure, and its relaxation to start DFT from (105 atoms): 87 s on 4 vCPUs (AMD EPYC).", "r²SCAN relaxation, unconverged (105 atoms, 36 k-points, spin-polarised, 6 steps): 17 min on 16 vCPUs (AMD EPYC).", "Together these used 12 vCPU-hours.", "Its runs, timed or not, include those on its pure end members."]}}